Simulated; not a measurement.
{"formula": "BaAu2SnSe4", "space_group": "I222", "property": "band gap", "method": {"name": "HSE06, without phonons or spin–orbit coupling, but for the values that name the coupling", "program": "dft", "known_error": "In our tests on 150 semiconductors to which it gave 1 to 4 eV, HSE06 missed the measured gap by 0.3 eV on average, and was up to about 1 eV too narrow in ionic ones."}, "notes": ["The change that spin–orbit coupling makes to the gap is from HSE06 made self-consistent with it.", "Coordinates of k are in the reciprocal axes of the conventional cell."], "values": {"band_gap_eV": 1.23, "gap_type": "direct", "valence_top_at": "zone-boundary point k = (0, 0, 1)", "conduction_bottom_at": "zone-boundary point k = (0, 0, 1)", "least_direct_gap_eV": 1.23, "band_gap_with_spin_orbit_eV": 1.2, "least_direct_gap_with_spin_orbit_eV": 1.2}, "structure": {"cell": {"a": 6.83, "b": 8.052, "c": 8.375}, "sites": [["Ba", "2a", 0, 0, 0], ["Au", "4j", 0, 0.5, 0.1757], ["Sn", "2c", 0, 0, 0.5], ["Se", "8k", 0.2136, 0.1829, 0.3209]], "relaxed_in": "r²SCAN+rVV10", "starting_structure": "a calculated one, made by putting other elements into a structure from the Materials Project or the Crystallography Open Database and relaxing it with the learned potential PET-OMat"}, "ground_state": {"method": "r²SCAN+rVV10", "program": "dft", "energy_above_hull_meV_per_atom": 22, "band_gap_eV": 0.81, "band_gap_with_spin_orbit_eV": 0.78, "magnetic_order": "none"}, "notes_on_the_results": {"notes": ["The conduction bands are as low at Γ, to within 0.01 eV.", "The remaining notes are on the crystal's structure and ground state.", "The crystal lies 22 meV per atom above another structure of this formula, one built by analogy with a form of BaAu₂SnS₄, in space group C222_1."]}, "run_times": {"this_property": ["HSE06 single point with band energies (8 atoms, 4×4×4 k-mesh, bands at 1 k-point): 46 s on 16 vCPUs (Intel Xeon).", "HSE06 single point (8 atoms, 16 k-points): 10 s on 16 vCPUs (AMD EPYC).", "HSE06+SOC single point (8 atoms, 16 k-points): 50 s on 16 vCPUs (AMD EPYC).", "Together these used 28 vCPU-minutes."]}}